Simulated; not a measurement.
{"formula": "C14H8Cl2FeN5S2", "space_group": "P-1", "property": "magnetic ground state among collinear orders", "method": {"name": "r²SCAN+rVV10", "program": "dft", "known_error": "On insulators without a U in our tests, it told rightly whether a magnet has a net moment or is an antiferromagnet in 124 of 135, missed measured ordered moments by 0.4 μB on average, and gave an order to 9 of 22 that really have none. Its competing phases and elements may have used any of our builds. Put on one zero, their energies agreed within 0.13 meV per atom in nine of ten, but about one magnetic run in fifty ended in another state."}, "notes": ["The moments are spins alone, and a site's is that within a sphere whose radius is about 0.4 of its atom's shortest bond.", "A label such as N1 counts that element's sites, in the structure's order.", "Without a U, the gap in r²SCAN+rVV10 of a compound with moments on an open d shell can be several times too narrow."], "caution": "Some of these results are doubtful; see the notes after them.", "structure": {"cell": {"a": 7.255, "b": 8.165, "c": 15.96, "alpha": 104.35, "beta": 89.24, "gamma": 116.15}, "sites": [["Fe", "2i", 0.0903, 0.1911, 0.328], ["C", "2i", 0.0071, 0.2534, 0.1535], ["C", "2i", 0.0369, 0.1755, 0.6205], ["C", "2i", 0.1119, 0.8483, 0.9318], ["C", "2i", 0.1293, 0.7858, 0.003], ["C", "2i", 0.1473, 0.3668, 0.6373], ["C", "2i", 0.1577, 0.0538, 0.8495], ["C", "2i", 0.1714, 0.2354, 0.7566], ["C", "2i", 0.2166, 0.0388, 0.9333], ["C", "2i", 0.2249, 0.535, 0.2535], ["C", "2i", 0.2577, 0.9209, 0.0761], ["C", "2i", 0.3452, 0.1743, 0.0059], ["C", "2i", 0.3531, 0.6175, 0.3926], ["C", "2i", 0.3646, 0.112, 0.0775], ["C", "2i", 0.4363, 0.7932, 0.3794], ["N", "2i", 0.0254, 0.8741, 0.7974], ["N", "2i", 0.051, 0.1016, 0.687], ["N", "2i", 0.1209, 0.436, 0.1742], ["N", "2i", 0.224, 0.2173, 0.8329], ["N", "2i", 0.2339, 0.4729, 0.3223], ["H", "2i", 0.0598, 0.9176, 0.4391], ["H", "2i", 0.0438, 0.6382, 0.002], ["H", "2i", 0.1577, 0.4554, 0.5955], ["H", "2i", 0.2747, 0.8778, 0.1333], ["H", "2i", 0.3754, 0.5866, 0.4527], ["H", "2i", 0.4262, 0.3226, 0.0071], ["H", "2i", 0.4632, 0.213, 0.1357], ["H", "2i", 0.4632, 0.0726, 0.5759], ["S", "2i", 0.2732, 0.4594, 0.7402], ["S", "2i", 0.3647, 0.7785, 0.2752], ["Cl", "2i", 0.1025, 0.7551, 0.5696], ["Cl", "2i", 0.3929, 0.2187, 0.3787]], "relaxed_in": "r²SCAN+rVV10", "starting_structure": "a measured one from the Crystallography Open Database"}, "values": {"magnetic_order": "antiferromagnetic", "kind_of_order_is_decided_in_this_method": true, "net_moment_μB_per_formula_unit": 0.0, "site_moments_μB": {"Fe": [3.77, -3.77], "N1": [0.08, -0.08], "N2": [0.06, -0.06], "N5": [0.06, -0.06], "Cl1": [0.17, -0.17], "Cl2": [0.16, -0.16]}, "list_of_orders": [{"order": "the ground state's order (spins opposed in none of the Fe–Fe pairs at 6.80 Å, all at 7.02 Å and all at 10.08 Å)", "energy_meV_per_magnetic_atom": -3.1}, {"order": "spins opposed in none of the Fe–Fe pairs at 6.80 Å, all at 7.02 Å and none at 10.08 Å", "energy_meV_per_magnetic_atom": -3.1}, {"order": "spins opposed in all of the Fe–Fe pairs at 6.80 Å, all at 7.02 Å and all at 10.08 Å", "energy_meV_per_magnetic_atom": -3.1}, {"order": "spins opposed in all of the Fe–Fe pairs at 6.80 Å, all at 7.02 Å and none at 10.08 Å", "energy_meV_per_magnetic_atom": -3.1}, {"order": "parallel spins", "energy_meV_per_magnetic_atom": 0}]}, "ground_state": {"method": "r²SCAN+rVV10", "program": "dft", "energy_above_hull_meV_per_atom": 272}, "notes_on_the_results": {"notes": ["By their coarse meshes of k-points, the list's energies can be several meV off.", "Spins are parallel out to 6.80 Å, and opposed in all of the Fe–Fe pairs at 7.02 Å and in none at 7.19 Å. The spins form (1 −1 1) layers 2.8 to 3.4 Å apart, two up and two down. With its spins parallel, the net moment is 5.00 μB per formula unit, which counts the spin outside the spheres too.", "This is the lowest state found from 17 collinear starts. The list's distances and energies, per Fe, are from rougher runs with fewer k-points, on the structure relaxed from parallel spins. With the full k-points, and relaxed only where that promised a gain, this state lies 3.1 meV per Fe below parallel spins. Relaxing this order promised next to no gain, so its structure is the one to which the parallel start relaxed. The list leaves out further states, from −2.4 up."]}}